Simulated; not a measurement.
{"formula": "GaAlP2", "space_group": "P-4m2", "property": "point defect", "of": {"defect": "Mg on Ga's site"}, "method": {"name": "DD-RSH-CAM supercell at one k-point, with the atoms held where r²SCAN left them after a search in PBEsol, and corrected for its size", "program": "VASP 6.6.1, with our DFT code for the band gap and the permittivities, and pydefect 0.10.1 for the correction", "known_error": "Four deep acceptors' levels were 0.4 to 1.2 eV deeper than measured."}, "notes": ["Charges from +1 to −1 were calculated, in a supercell of 48 atoms whose images lie 10.2 Å apart. There, at one mean-value k-point, away from Γ, VASP relaxed seven defect structures with PBEsol, and then, with r²SCAN, the best at each charge that the defect held. A relaxation stops, often at its first step in the second functional, once it is predicted to gain under 4 meV more in the first or 8 meV in the second, and that gain is counted. One that runs out of steps may have up to 50 meV left. The size correction (after Kumagai and Oba) uses a static permittivity of 10.4 to 10.5 by axis.", "Only the nearest neighbours are listed, so longer bonds may be left out.", "A shallow level's depth isn't the hybrid's own, since the model takes its mass and permittivity from the study in r²SCAN.", "The remaining notes are on the crystal's structure and ground state.", "The gap in r²SCAN is typically 20 to 30% too narrow, by our tests."], "caution": "Some of these results are doubtful; see the notes after them.", "values": {"host_band_gap_eV": 2.4, "stable_charges": [0, -1], "transition_levels": [{"charges": "0/-1", "above_valence_band_eV": 0.06, "below_conduction_band_eV": 2.34, "kind": "shallow acceptor"}]}, "structure": {"cell": {"a": 3.867, "c": 5.464}, "sites": [["Ga", "1a", 0, 0, 0], ["Al", "1c", 0.5, 0.5, 0.5], ["P", "2g", 0, 0.5, 0.2501]], "relaxed_in": "r²SCAN", "starting_structure": "a calculated one from the Materials Project"}, "ground_state": {"method": "r²SCAN", "program": "our DFT code", "energy_above_hull_meV_per_atom": 4, "magnetic_order": "none"}, "notes_on_the_results": {"notes": ["VASP then ran DD-RSH-CAM on two of the defect's structures and on the perfect cell, with the atoms held. Those are the states that were stable in r²SCAN or might become so, and the hybrid hasn't tested any other charge. The valence-band top is the perfect cell's highest level, moved by r²SCAN's step from its k-point to the true top, and the gap of 2.4 eV is DD-RSH-CAM's by our DFT code. DD-RSH-CAM's share of exact exchange falls from 100% at short range to 12% at long range, which is the inverse of the crystal's electronic permittivity, and is half way between at 0.4 Å.", "As the Fermi level rises through the gap, the defect's charge goes from 0 to −1. (0/−1) is shallow: no deeper state of its hole was found, and a hydrogen-like model with a calculated band mass of 0.48 free-electron masses binds it by roughly 0.06 eV. No positive state was found to be stable in the gap.", "Counting from the valence-band top, the study from r²SCAN's energies, in HSE06's gap of 2.3 eV, has (0/−1) shallow, about 0.06 eV from the valence-band top by a hydrogen-like model.", "At a charge of −1, it has 4 P at 2.47 Å, where Ga had 4 P at 2.37 Å.", "In DD-RSH-CAM some of the charge is in a band at a charge of 0, so that state is left out.", "These further numbers aren't settled. A state at a charge of 0 isn't counted, since some of the charge is in a band. If it is counted, then by DD-RSH-CAM's own states, at 0 and −1, (0/−1) lies 0.40 eV above the valence-band top. The energy of so spread a hole depends on the cell. At its one k-point, the perfect crystal's highest filled level lies 0.12 eV below the valence-band top, and the hole gains up to 0.22 eV by exchange with itself.", "Another form of this crystal is 1 meV per atom lower, so this one may be unstable to a distortion that this supercell can't hold."]}, "run_times": {"this_property": ["Our DFT code, r²SCAN DFPT permittivity and Born charges with their ground state (4 atoms, 245 k-points, 700-point k-mesh for the density and further k-points of its own for the field's response): 22 s on 4 vCPUs (Intel Xeon 6975P-C).", "Our DFT code, RPA@r²SCAN dielectric matrix at one q-point with its ground state (4 atoms, 4 k-points, 733 empty bands, 150 eV screening cutoff): 9 s on 4 vCPUs (Intel Xeon).", "Our DFT code, DD-RSH-CAM single point (4 atoms, 108 k-points): 6 s on 16 vCPUs (AMD EPYC).", "Our DFT code, DD-RSH-CAM's screened stand-in single point with band energies (4 atoms, 108 k-points, bands at 1 k-point): 12 s on 16 vCPUs (Intel Xeon).", "Our DFT code, r²SCAN single point (4 atoms, 108 k-points): 3 s on 4 vCPUs (AMD EPYC 9R45).", "Our DFT code, HSE06 single point with band energies (4 atoms, 108 k-points, bands at 1 k-point): 12 s on 16 vCPUs (Intel Xeon).", "Our DFT code, r²SCAN single point with band energies (4 atoms, 216 k-points, bands at 4 k-points): 5 s on 4 vCPUs (Intel Xeon 6975P-C).", "Our DFT code, r²SCAN DFPT Γ-point phonons, permittivity and Born charges with their ground state (4 atoms, 245 k-points, 700-point k-mesh for the density and further k-points of its own for the field's response): 22 s on 4 vCPUs (Intel Xeon 6975P-C).", "pydefect, finite-size charge corrections, 7 runs: 2 to 3 s each on 4 vCPUs, summing to 18 s.", "Its runs, timed or not, include those on the perfect crystal, and the semilocal search for the defect's structures."]}}